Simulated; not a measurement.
{"material": "rutile TiO₂ with 2 Al for Ti and 1 O vacancy in 8 formula units, in the lowest arrangement found, as a (110) film clamped to the lattice of RuO₂", "wanted": "its permittivity, soft modes and gap, as a capacitor's dielectric", "series": ["rutile TiO₂ with n times 2 Al for Ti and 1 O vacancy, in the lowest arrangement found, as a (110) film clamped to the lattice of RuO₂: the share changes", "rutile TiO₂ with 2 Al for Ti and 1 O vacancy in 8 formula units, in the lowest arrangement found, as a (110) film strained towards the lattice of RuO₂: the share of the misfit changes", "rutile TiO₂ with 2 Al for Ti and 1 O vacancy in 8 formula units, in the lowest arrangement found, as a (hkl) film clamped to the lattice of RuO₂: the film's plane changes", "rutile TiO₂ with 2 Al for Ti and 1 O vacancy in 8 formula units, in the lowest arrangement found, as a (110) film clamped to the lattice of an electrode: the electrode changes", "rutile TiO₂ with 2 M for Ti and 1 O vacancy in 8 formula units, in the lowest arrangement found, as a (110) film clamped to the lattice of RuO₂: M changes"], "method": "Plane-wave PAW DFT in VASP 6.6.1 (a patched build, r10), at 0 K and without spin, in a neutral periodic cell, Ti₆Al₂O₁₅. It has a cutoff of 600 eV, mostly the GW potentials, a correction for Pulay stress, and 16 k-points, moved a quarter of a step off Γ. The learned potential PET-MAD relaxed all 16 distinct arrangements of the added and missing atoms, and the film keeps the stress-free cell's. It then searched for distortions from 33 shaken starts, and PBEsol relaxed its lowest minimum. The arrangements had two searches, of which the second and longer favoured symmetric ones, and replaced the first only if PBEsol put it 3 meV per formula unit lower. As the cell repeats, its added Al atoms form endless sheets of sites under 4.7 Å apart. Each functional relaxed the atoms and the lattice itself, and went on downhill wherever a vibration at Γ was unstable, alone or with a strain, whose stiffness was taken from the learned potential. So only distortions with this cell's period were tried. The film is a bulk cell with no surfaces, which can stretch and shear out of its plane. Its strain is counted from the stress-free cell's lattice in the same functional, with the shear that its dopants' order gives it, and is positive in tension. The electrode gives only its lattice, which is relaxed in that functional without spin. The misfit is between the two crystals' lattices, each averaged to its ideal phase's symmetry. Force constants are by central differences: along all 66 directions in PBEsol, and along the soft and polar ones (10 in r²SCAN+rVV10 and 10 in the LDA) in the others, with PBEsol's between the rest. Optical permittivities and Born charges are by perturbation theory, which VASP doesn't have for meta-GGAs. So each permittivity that is labelled r²SCAN+rVV10 has that functional's structure and forces, but PBEsol's optical part and Born charges on that structure. For fields of 1 MV/cm, the atoms are relaxed at fixed strain under the field's forces on their zero-field Born charges, with the symmetry that the field leaves. Gaps are on a finer mesh through Γ. A hybrid's is for the r²SCAN+rVV10 structure, as PBEsol's gap there plus the hybrid's change from it on a coarse mesh. The dielectric-dependent hybrid is PBE0 with its share of exact exchange set to 1 over PBEsol's mean optical permittivity there.", "definitions": "Permittivities are relative and at fixed strain, for one domain with classical ions at 0 K, and have no part from moving walls, hopping defects or carriers. a, b and c are the conventional axes of the ideal rutile structure, as this cell deforms them. Where it shears them, values along a, b and c are along the three perpendicular directions that lie nearest to them. A mean is a third of the trace. A numerical range is for every force constant being 0.1 eV/Å² stiffer or softer, and a permittivity is given as over a value where a direction that carries a dipole is too flat to resolve. The permittivity between two fields is the change in electric displacement over the change in field, each applied to the relaxed cell. An axis's soft mode is the lowest transverse vibration that gives at least a tenth of the ions' permittivity along it, or else the one that gives most. Where several give about a tenth, a slight change in the forces can change which that is. Even with no strain, a film's plane can split equal vibrations, and so their share. A negative frequency is an imaginary one. A polar distortion is one that allows a polarisation which the ions on their ideal sites wouldn't, and may be only a dopant's off-centring. Shifts are from the nearest ideal sites, less the anions' mean shift. Their polarisation has no part from the electrons, and includes that of the atoms that move around a dopant or vacancy, which isn't ferroelectricity. Space groups hold within 0.012 Å, and coordinations are Hoppe's effective ones. A cell's framework is the bonds of the cations on Ti's sites, up to 1.3 times each one's mean length. The cell counts as its phase while it keeps most of the ideal framework's bonds, gains few others, and keeps roughly its shape, so it may be tilted, distorted, or rebuilt around a dopant.", "known_errors": ["Against measurements, where the first method is judged by marks that were set beforehand. In these checks alone, a cell with any polar distortion counts as having a 1/ε of 0, since none of the measured crystals is ferroelectric.", "1/ε of rutile, anatase, SnO₂ and GeO₂ at room temperature, in r²SCAN+rVV10, PBEsol and the LDA: 7 values are off by a mean 27%, 31% and 21%, or with signs −23%, −31% and −19% (mark 20%). That misses.", "1/ε of rutile, titanates and BaZrO₃ under 50 K, in r²SCAN+rVV10, PBEsol and the LDA: 6 values are off by a mean 32%, 49% and 31%, or with signs −27%, −49% and −2.7% (mark 20%). That misses.", "1/ε between undoped oxides or their axes, in r²SCAN+rVV10, PBEsol and the LDA: 20 changes are off by 23%, 24% and 26% of their mean size (mark 50%); the sign is right in 20, 20 and 20 of 20 (mark 80%). That passes. Scored again afterwards, with each polar cell's own permittivity: 20 changes are off by 24%, 26% and 26% of their mean size; the sign is right in 20, 19 and 20 of 20.", "1/ε with doping or alloying, in rutile, perovskites and MgO, where Al in rutile has only a sign, in r²SCAN+rVV10, PBEsol and the LDA: 7 changes are off by 132%, 122% and 136% of their mean size (mark 50%); the sign is right in 8, 5 and 7 of 10 (mark 80%). That misses. Scored again afterwards, with each polar cell's own permittivity: 7 changes are off by 62%, 72% and 63% of their mean size; the sign is right in 8, 6 and 7 of 10.", "Anatase's soft mode under strain, with no measurement on strained rutile, in r²SCAN+rVV10, PBEsol and the LDA: 3 changes are off by 113%, 121% and 62% of their mean size (mark 50%); the sign is right in 3, 3 and 3 of 3 (mark 100%). That misses.", "SrTiO₃'s permittivity between ±1 MV/cm at room temperature, from a fit that is probably extrapolated, and which of two directions in rutile a field lowers more, in r²SCAN+rVV10, PBEsol and the LDA: 1 value is off by 39%, 54% and 17%, or with signs 39%, 54% and 17% (mark 30%); the sign is right in 1, 1 and 1 of 1 (mark 100%). That misses.", "Undoped oxides' soft modes at room temperature, in r²SCAN+rVV10, PBEsol and the LDA: 11 values are off by a mean 17%, 27% and 15%, or with signs −14%, −27% and −9% (mark 15%). That misses.", "Lattice constants from rutile to RuO₂, IrO₂ and SnO₂, in r²SCAN+rVV10, PBEsol and the LDA: 6 changes are off by 10%, 17% and 16% of their mean size (mark 20%); the sign is right in 6, 6 and 6 of 6 (mark 100%). That passes.", "Undoped oxides' lattice constants at room temperature, in r²SCAN+rVV10, PBEsol and the LDA: 12 values are off by a mean 0.2%, 0.3% and 1.2%, or with signs −0.2%, −0.3% and −1.2% (mark 0.5%). That passes.", "Undoped oxides' optical permittivity, which for the first method is PBEsol's on its structure, in r²SCAN+rVV10, PBEsol and the LDA: 7 values are off by a mean 15%, 16% and 15%, or with signs 15%, 16% and 15% (mark 10%). That misses.", "Undoped oxides' gaps, mostly optical ones, in HSE06, the dielectric-dependent hybrid, r²SCAN+rVV10, PBEsol and the LDA: 18 values are off by a mean 8%, 6%, 29%, 42% and 40%, or with signs −2.6%, 3.0%, −29%, −42% and −40% (mark 10%); 11 changes are off by 38%, 20%, 38%, 48% and 43% of their mean size (mark 50%); the sign is right in 10, 11, 10, 9 and 10 of 11 (mark 80%). That passes.", "Undoped rutile TiO₂ is much too soft here. Its permittivity in r²SCAN+rVV10 is about 270 along a and 440 along c, against a measured 90 and 167 at room temperature, and 115 and 251 at 4 K (Samara and Peercy). So it probably turns polar too readily with strain or dopants. In PBEsol even the stress-free crystal distorts, by its vibration at (½, ½, ¼), which the real one doesn't.", "A ferroelectric cell's permittivity is that of one frozen domain. So a dopant or strain that makes it more polar can lower it here, and yet raise it at room temperature, by bringing the Curie point nearer. No such permittivity has a check against measurements.", "A finer k-mesh moved a soft mode's force constant by up to 0.1 eV/Å² in rutile, anatase and SrTiO₃, which is about 3% of a permittivity of 100, and 30% of one of 1,000. Equivalent axes can differ by as much. Four cases were repeated whole on finer meshes, which moved their gaps by under 1%.", "In the first 63 repeats in Quantum ESPRESSO, with other potentials, PBEsol's 1/ε differed by a median 3%. Soft crystals differed more: KTaO₃'s permittivity was about 330 here and 2,500 there, and BaO's 109 and 75.", "A doped cell is one arrangement, and not an average over them. So the arrangement, and the cell's shape, can decide the sign of a change, and of a trend with the share.", "The learned potential slightly favours polar forms. Of the first 135 cells that were searched again from another seed, two ended lower, by 1 and 4 meV per formula unit. "], "doubts": ["Some of these results are doubtful; see the notes after them."], "static_permittivity_normal_to_the_film": {"r²SCAN+rVV10": 31.6, "PBEsol": 30.3, "LDA": 33.0}, "static_permittivity_along_a_b_c": {"r²SCAN+rVV10": [32.0, 32.0, 62.9], "PBEsol": [31.7, 31.7, 65.5], "LDA": [33.1, 33.1, 73.5]}, "mean_static_permittivity": {"r²SCAN+rVV10": 42.3, "PBEsol": 42.9, "LDA": 46.5}, "principal_static_permittivities": {"r²SCAN+rVV10": [29.0, 32.2, 65.6], "PBEsol": [27.6, 32.9, 68.2], "LDA": [30.8, 33.0, 75.8]}, "optical_permittivity_along_a_b_c": {"PBEsol on the r²SCAN+rVV10 structure": [5.69, 5.69, 6.34], "PBEsol": [5.62, 5.62, 6.3], "LDA": [5.74, 5.74, 6.42]}, "normal to the film": {"static_permittivity's_numerical_range": {"r²SCAN+rVV10": [31.2, 32.1], "PBEsol": [29.9, 30.7], "LDA": [32.5, 33.5]}, "permittivity_between_fields_of_±1_MV_per_cm": {"r²SCAN+rVV10": 31.8, "PBEsol": 30.4, "LDA": 33.3}, "polarisation_gained_in_each_field_uC_per_cm2": {"r²SCAN+rVV10": [2.83, 2.62], "PBEsol": [2.69, 2.51], "LDA": [3.01, 2.72]}, "energy_stored_in_each_field_J_per_cm3": {"r²SCAN+rVV10": [1.43, 1.29], "PBEsol": [1.36, 1.23], "LDA": [1.53, 1.34]}}, "soft_mode_along_a_b_c_per_cm": {"r²SCAN+rVV10": [257, 257, 135], "PBEsol": [248, 248, 132], "LDA": [167, 167, 129]}, "its_share_of_the_ions'_permittivity": {"r²SCAN+rVV10": [0.19, 0.19, 0.22], "PBEsol": [0.18, 0.18, 0.26], "LDA": [0.1, 0.1, 0.32]}, "the_cell's_lowest_and_highest_optical_vibration_per_cm": {"PBEsol": [58, 843]}, "gap_eV": {"r²SCAN+rVV10": 2.56, "PBEsol": 2.19, "LDA": 2.17, "HSE06": 3.81, "dielectric-dependent hybrid": 3.78}, "dielectric-dependent_hybrid's_share_of_exact_exchange": 0.169, "space_group": {"r²SCAN+rVV10": "Cm, whose arrangement is itself polar", "PBEsol": "Cm, whose arrangement is itself polar", "LDA": "Cm, whose arrangement is itself polar"}, "a_b_c_A": {"r²SCAN+rVV10": [4.462, 4.462, 3.106], "PBEsol": [4.471, 4.471, 3.094], "LDA": [4.43, 4.43, 3.078]}, "angles_deg": {"r²SCAN+rVV10": [89.5, 89.5, 88.4], "PBEsol": [89.6, 89.6, 88.0], "LDA": [89.6, 89.6, 88.3]}, "volume_per_formula_unit_A3": {"r²SCAN+rVV10": 30.91, "PBEsol": 30.9, "LDA": 30.19}, "mean_polar_shift_of_Ti_along_a_b_c_A": {"r²SCAN+rVV10": [-0.035, -0.035, 0.107], "PBEsol": [-0.041, -0.041, 0.107], "LDA": [-0.035, -0.035, 0.097]}, "polarisation_of_the_ions'_shifts_by_formal_charges_uC_per_cm2": {"r²SCAN+rVV10": 17.8, "PBEsol": 18.8, "LDA": 17.0}, "as_a_film": {"normal_along_a_b_c": [0.71, 0.71, -0.01], "electrode's_a_c_A": {"r²SCAN+rVV10": [4.466, 3.106], "PBEsol": [4.466, 3.094], "LDA": [4.43, 3.077]}, "strain_of_a_c_that_sets_the_plane_percent": {"r²SCAN+rVV10": [-1.49, 5.16], "PBEsol": [-1.8, 4.96], "LDA": [-1.63, 5.13]}, "mean_stress_in_the_plane_GPa": {"r²SCAN+rVV10": 7.1, "PBEsol": 5.5, "LDA": 7.0}, "energy_over_the_stress-free_cell_meV_per_formula_unit": {"r²SCAN+rVV10": 72.2, "PBEsol": 62.0, "LDA": 70.3}}, "what_explains_them_in_r²SCAN+rVV10": {"by_element": {"Al": {"mean_bond_A": 1.886, "shortest_bond_A": 1.804, "coordination": 5.4, "largest_shift_A": 0.32, "mean_PBEsol_born_charge_along_a_b_c_e": [3.49, 3.49, 3.51]}, "Ti": {"mean_bond_A": 1.931, "shortest_bond_A": 1.776, "coordination": 5.1, "largest_shift_A": 0.43, "mean_PBEsol_born_charge_along_a_b_c_e": [5.27, 5.27, 6.03]}, "O": {"largest_shift_A": 0.28, "mean_PBEsol_born_charge_along_a_b_c_e": [-2.58, -2.58, -2.88]}}, "framework's_bonds": {"ideal": 45, "lost": 0, "new": 0}, "cations_on_the_sites_beside_each_anion_vacancy": ["Al Ti Ti"], "valence_edge": {"over_the_mean_potential_at_the_oxygen_cores_eV": 122.64, "elements'_shares": {"O": 0.98}}, "conduction_edge": {"over_the_mean_potential_at_the_oxygen_cores_eV": 125.2, "elements'_shares": {"Ti": 0.91, "O": 0.09}}}, "changes": {"from": "rutile TiO₂ with 2 Al for Ti and 1 O vacancy in 8 formula units, in the lowest arrangement found, as a (110) film at 0% biaxial strain", "1000 over the static permittivity normal to the film": {"r²SCAN+rVV10": -1.0, "PBEsol": -1.7, "LDA": 1.6, "methods_agree_on_the_sign": "no"}, "1000 over the mean static permittivity": {"r²SCAN+rVV10": -0.1, "PBEsol": 1.3, "LDA": -1.6, "methods_agree_on_the_sign": "no"}, "the permittivity between fields of ±1 MV/cm normal to the film": {"r²SCAN+rVV10": 0.6, "PBEsol": 1.5, "LDA": -2.5, "methods_agree_on_the_sign": "no"}, "the gap, in eV": {"r²SCAN+rVV10": -0.01, "PBEsol": 0.02, "LDA": 0.03, "HSE06": 0.01, "dielectric-dependent hybrid": 0.0, "methods_agree_on_the_sign": "too close to tell"}}, "r²SCAN+rVV10_structure": {"cell_A": [[4.524, 4.524, 0.039], [4.399, -4.399, 0.0], [-4.485, -0.085, -6.232]], "fractional_positions": {"Al": "0.3677 0.8677 0.7354; 0.8745 0.3985 0.7970", "Ti": "0.1016 0.6333 0.2666; 0.3203 0.2499 0.4998; 0.5821 0.0992 0.1983; 0.9812 0.9907 0.9814; 0.7310 0.7469 0.4938; 0.4650 0.4885 0.9769", "O": "0.3688 0.1736 0.7385; 0.3688 0.5649 0.7385; 0.0560 0.7535 0.5070; 0.4521 0.7550 0.5099; 0.1399 0.3232 0.2631; 0.1399 0.9399 0.2631; 0.1938 0.5008 0.0016; 0.8819 0.0840 0.7592; 0.8819 0.6752 0.7592; 0.6091 0.2579 0.5158; 0.6295 0.4262 0.2573; 0.2933 0.9885 0.9769; 0.6846 0.9936 0.9872; 0.6295 0.8310 0.2573; 0.8024 0.5083 0.0167"}}, "notes_on_the_results": {"doubts": ["Since the film keeps the shear of its dopants' order, lengths in its plane differ by up to 1.5% in r²SCAN+rVV10 from those of an unsheared film on that electrode, whose permittivity could differ by tens of percent.", "In r²SCAN+rVV10, PBEsol and the LDA the cell is polar, so its permittivity may be a frozen ferroelectric's, and far from that at room temperature."]}, "run_times": ["a search with the learned potential PET-MAD, 3 runs (12 to 23 atoms): 31 to 105 s each on 16 vCPUs (AMD EPYC, Intel Xeon).", "a search with the learned potential PET-MAD (23 atoms): 110 s on 32 vCPUs (Intel Xeon).", "PBEsol relaxation in VASP, 10 runs (12 to 23 atoms): 120 to 295 s each on 16 vCPUs (AMD EPYC, Intel Xeon).", "PBEsol forces on displaced atoms in VASP, 12 runs (23 atoms): 622 to 1,400 s each on 16 vCPUs (AMD EPYC, Intel Xeon).", "r²SCAN+rVV10 relaxation in VASP, 3 runs (12 to 23 atoms): 969 to 988 s each on 16 vCPUs (AMD EPYC).", "PBEsol permittivity and Born charges by perturbation theory in VASP, 3 runs (23 atoms): 702 to 1,410 s each on 16 vCPUs (AMD EPYC, Intel Xeon).", "r²SCAN+rVV10 forces on displaced atoms in VASP, 10 runs (23 atoms): 599 to 858 s each on 16 vCPUs (AMD EPYC, Intel Xeon).", "r²SCAN+rVV10 relaxation under constant forces in VASP, 2 runs (23 atoms): 745 to 1,105 s each on 16 vCPUs (AMD EPYC, Intel Xeon).", "r²SCAN+rVV10 levels on a fine mesh in VASP (23 atoms): 433 s on 16 vCPUs (AMD EPYC).", "PBEsol relaxation under constant forces in VASP, 2 runs (23 atoms): 237 to 269 s each on 16 vCPUs (AMD EPYC, Intel Xeon).", "PBEsol levels on a fine mesh in VASP, 3 runs (23 atoms): 204 to 267 s each on 16 vCPUs (AMD EPYC, Intel Xeon).", "LDA relaxation in VASP, 3 runs (12 to 23 atoms): 231 to 1,197 s each on 16 vCPUs (AMD EPYC, Intel Xeon).", "LDA forces on displaced atoms in VASP, 4 runs (23 atoms): 158 to 824 s each on 16 vCPUs (AMD EPYC, Intel Xeon).", "LDA permittivity and Born charges by perturbation theory in VASP (23 atoms): 650 s on 16 vCPUs (AMD EPYC).", "LDA relaxation under constant forces in VASP, 2 runs (23 atoms): 215 to 281 s each on 16 vCPUs (AMD EPYC).", "LDA levels on a fine mesh in VASP (23 atoms): 143 s on 16 vCPUs (AMD EPYC).", "HSE06 single point in VASP, 2 runs (23 atoms): 455 to 541 s each on 32 vCPUs (AMD EPYC).", "dielectric-dependent hybrid single point in VASP (23 atoms): 564 s on 32 vCPUs (Intel Xeon)."]}